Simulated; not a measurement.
{"formula": "Ba2NiZn2", "space_group": "R-3m", "property": "orbital make-up of the electronic states", "method": {"name": "r²SCAN, with Löwdin's projections of the states", "program": "our DFT code", "known_error": "In our tests on 61 crystals, our DFT code and VASP agreed within 0.05 eV on a centre and 1 point on a share nine times in ten, but another choice of orbitals often changes a share by 10 to 60% of itself, and typically moves a centre by 0.1 eV, or by 0.3 for an early metal's d and 0.7 for a metal's p."}, "notes": ["Our DFT code projects the states on free atoms' orbitals, made orthogonal by Löwdin's method, and our own script averages over energy, so counts and shares are approximate.", "A shell's centre is the mean energy of the middle 80% of its filled states, over all its element's atoms, and its marks are the means around their 10% and 90% points. Its count includes its share of the bonds, so a formally empty shell has one too.", "In our tests against measurement (in arXiv:1505.05245 and arXiv:2007.11150), r²SCAN put the d states of Zn and Cd 1.6 to 3.2 eV too high.", "Energies are from the Fermi level, and states are counted down to −12 eV, or −17 for Ba 5p and Zn 3d. A shell may have gaps between its marks, so its centre is a mean and needn't be a level. Weight in a distant band can pull a mark far out, and the centre too.", "Densities of states are of both spins, and are converged to about 5%, except beside narrow peaks and in dips. Those at the Fermi level are averaged over about 0.1 eV, so beside a steep edge they take in its tail.", "The rest of the states lies in shells that aren't named, such as most elements' outer s, or in no orbital, as between the atoms. Most metals' empty p shells aren't projected on, so their neighbours' counts and shares take in part of that weight.", "The empty d shell of Ba is projected on for the shares, and not for the counts.", "The d shell of Ba is wide enough to take in part of the neighbours' states, so its weight at the Fermi level can be too high.", "These states are calculated without spin–orbit coupling, which would split Ba 5p."], "structure": {"cell": {"a": 4.252, "c": 28.608}, "sites": [["Ba", "6c", 0, 0, 0.4326], ["Ni", "3a", 0, 0, 0], ["Zn", "6c", 0, 0, 0.3189]], "relaxed_in": "r²SCAN", "starting_structure": "a calculated one from the Alexandria database"}, "values": {"filled_shells": {"Ba 5p": {"electrons_per_atom": 6.0, "centre_eV": -14.43, "lower_mark_eV": -14.7, "upper_mark_eV": -14.2}, "Ni 3d": {"electrons_per_atom": 9.1, "centre_eV": -1.48, "lower_mark_eV": -2.4, "upper_mark_eV": -0.9}, "Zn 3d": {"electrons_per_atom": 10.0, "centre_eV": -7.37, "lower_mark_eV": -7.8, "upper_mark_eV": -7.0}}, "states_at_the_fermi_level_per_eV_per_atom": 0.69, "mean_states_per_eV_per_atom_in_ranges_from_the_fermi_level": {"−1.5 to 0 eV": 1.25, "−0.3 to 0 eV": 0.73, "0 to 0.3 eV": 0.7, "0 to 1.5 eV": 0.83}, "shares_at_the_fermi_level_percent": {"Ba 5d": 46, "Ni 3d": 16, "Zn 3d": 1, "the rest": 38}, "states_at_the_fermi_level_per_eV_per_atom_of_its_element": {"Ba 5d": 0.78, "Ni 3d": 0.54, "Zn 3d": 0.013}}, "ground_state": {"method": "r²SCAN", "program": "our DFT code", "energy_above_hull_meV_per_atom": null, "magnetic_order": "antiferromagnetic"}, "notes_on_the_results": {"notes": ["Within 1.5 eV of the Fermi level the density of states, per eV and atom and averaged over about 0.1 eV, is highest (2.93) at −1.30 eV. It stays above half of that from −1.53 to −1.18 eV, which reaches beyond those 1.5 eV. Within 1.5 eV of the Fermi level it is lowest (0.50) at +1.30 eV.", "The remaining notes are on the crystal's structure and ground state.", "The spin density's absolute value adds up to 0.81 μB per formula unit, and the moments within atomic spheres, without their signs, to 0.06. Before it's relaxed, this state lies 8.0 meV per atom below the one without spin. Another pattern of the spins is too close in energy to rank, so the pattern is in doubt, and with it the bands near the Fermi level. DFT often gives a metal weak moments that the real one lacks, so this one's may not be real.", "The energy above the hull has no value, since the competing phases weren't searched for spins that no one atom holds, which could lower them too. The crystal's state without spin lies at least 65 meV per atom above the hull, by our list of measured and predicted phases in the same method, and perhaps much more."]}, "run_times": {"this_property": ["Our DFT code, r²SCAN single point with density of states, 4 runs (10 atoms, 10×10×10 k-mesh, 18×18×18 k-mesh for the density of states, spin-polarised): 1.9 to 15 min each on 16 vCPUs (Intel Xeon), summing to 28 min.", "Of these, the runs added for the analysis of the shells (methods run: r²SCAN) used 5.4 vCPU-hours.", "Of these, the runs added for the analysis of the Fermi level (methods run: r²SCAN) used 2.2 vCPU-hours.", "A calculation may also rest on runs that weren't added for it."]}}